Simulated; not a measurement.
{"formula": "C13H11FeNO", "space_group": "P-1", "property": "relaxed structure and formation energy", "method": {"name": "r²SCAN+rVV10", "program": "dft", "known_error": "On molecular and organic crystals with hydrogen in our tests, none with a Hubbard U, it put 14 formation energies 0.1 eV per atom below their measured enthalpies, and made volumes 5% too small, on average. Its competing phases and elements may have used any of our builds. Put on one zero, their energies agreed within 0.13 meV per atom in nine of ten, but about one magnetic run in fifty ended in another state."}, "notes": ["The hull is built from a list of measured and predicted phases of these elements, in the same method. Most of those were relaxed by a learned potential and then loosely by DFT, which in a few left the potential's cell as it was.", "In our tests the cohesive energies of 22 transition metals missed by 0.4 eV per atom on average, and a compound carries its elements' errors in proportion.", "The formation energy leaves out zero-point energy, which matters with so much hydrogen.", "The cohesive energy is relative to free atoms, and not to free molecules.", "An organic compound can lie far above the hull and still keep, since its bonds change only over high barriers.", "The groups are judged by their atoms' distances, and leave out bonds to metals.", "A label such as H1 counts that element's sites, in the structure's order.", "The formation energy is relative to N₂ molecules, H₂ molecules, ferromagnetic bcc Fe, graphite and O₂ molecules.", "Our list of phases has no other structure of this formula, so none was compared.", "In a crystal of molecules, the gap in r²SCAN+rVV10 was typically 35 to 45% narrower than by G₀W₀ in our tests."], "structure": {"cell": {"a": 5.645, "b": 6.819, "c": 13.834, "alpha": 96.8, "beta": 99.26, "gamma": 105.46}, "sites": [["N", "2i", 0.1572, 0.3093, 0.026], ["H", "2i", -0.027, 0.2348, 0.6676], ["H", "2i", 0.0394, 0.8276, 0.7156], ["H", "2i", 0.1197, 0.6214, 0.5689], ["H", "2i", 0.114, 0.8637, 0.5394], ["H", "2i", 0.143, 0.9282, 0.2069], ["H", "2i", 0.1531, 0.4285, 0.8593], ["H", "2i", 0.1718, 1.0046, 0.9091], ["H", "2i", 0.2164, 0.5069, 0.2936], ["H", "2i", 0.2638, 0.7122, 0.4706], ["H", "2i", 0.3253, 0.8395, 0.0453], ["H", "2i", 0.3577, 0.2779, 0.5733], ["Fe", "2i", 0.4182, 0.1949, 0.7692], ["C", "2i", 0.165, 0.3225, 0.6999], ["C", "2i", 0.2285, 0.8943, 0.758], ["C", "2i", 0.2277, 0.7569, 0.5436], ["C", "2i", 0.2581, 0.4206, 0.8008], ["C", "2i", 0.3027, 0.3946, 0.0977], ["C", "2i", 0.2982, 0.9885, 0.8598], ["C", "2i", 0.3377, 0.9722, 0.2013], ["C", "2i", 0.3705, 0.3424, 0.6501], ["C", "2i", 0.4052, 0.5478, 0.2804], ["C", "2i", 0.4354, 0.9287, 0.1156], ["C", "2i", 0.4547, 0.9163, 0.7195], ["C", "2i", 0.4739, 0.4975, 0.1866], ["C", "2i", 0.4713, 0.8538, 0.6164], ["O", "2i", 0.3249, 0.1229, 0.4084]], "relaxed_in": "r²SCAN+rVV10", "before_relaxation": {"source": "a measured one from the Crystallography Open Database", "space_group": "P-1", "cell": {"a": 5.761, "b": 6.843, "c": 14.194, "alpha": 99.26, "beta": 99.67, "gamma": 104.28}, "sites": [["N", "2i", 0.1559, 0.3083, 0.0253], ["H", "2i", 0.0061, 0.2521, 0.6757], ["H", "2i", 0.0806, 0.8167, 0.7185], ["H", "2i", 0.1478, 0.6307, 0.5537], ["H", "2i", 0.1589, 0.8529, 0.5362], ["H", "2i", 0.1721, 0.9492, 0.2063], ["H", "2i", 0.1772, 0.4308, 0.8526], ["H", "2i", 0.2015, 0.987, 0.8969], ["H", "2i", 0.254, 0.5266, 0.2892], ["H", "2i", 0.2866, 0.7148, 0.4761], ["H", "2i", 0.3396, 0.866, 0.0578], ["H", "2i", 0.3538, 0.2791, 0.5893], ["Fe", "2i", 0.4211, 0.1849, 0.7695], ["C", "2i", 0.1706, 0.317, 0.7042], ["C", "2i", 0.2397, 0.882, 0.7542], ["C", "2i", 0.2473, 0.7512, 0.5385], ["C", "2i", 0.2666, 0.4179, 0.8043], ["C", "2i", 0.2994, 0.3964, 0.0949], ["C", "2i", 0.3082, 0.9789, 0.8549], ["C", "2i", 0.3367, 0.9849, 0.2032], ["C", "2i", 0.3676, 0.3322, 0.6552], ["C", "2i", 0.4105, 0.558, 0.2764], ["C", "2i", 0.4314, 0.9383, 0.1193], ["C", "2i", 0.46, 0.9029, 0.7171], ["C", "2i", 0.4725, 0.5044, 0.1836], ["C", "2i", 0.4806, 0.8379, 0.616], ["O", "2i", 0.3197, 0.1467, 0.405]]}}, "values": {"formation_energy_eV_per_atom": -0.018, "energy_above_hull_meV_per_atom": 240, "cohesive_energy_eV_per_atom": 5.15, "band_gap_eV": 2.65, "gap_is_direct": false, "least_direct_gap_eV": 2.66, "density_g_per_cm3": 1.68, "volume_Å3_per_atom": 9.24, "magnetic_order": "none", "covalent_groups_of_non_metals_per_formula_unit": {"C6H4N": 1, "C7H7O": 1}, "dimensions_of_bonding": 0, "is_polar": false, "nearest_neighbours_Å": {"H–C": 1.08, "N–C": 1.16, "C–O": 1.23, "C–C": 1.41, "Fe–C": 2.01}, "neighbours": {"N": "1 C at 1.16 Å", "H1, H2, H3, H4, H5, H6, H7, H8, H9, H10 and H11": "1 C at 1.08 to 1.09 Å", "Fe": "10 C at 2.01 to 2.05 Å", "C1, C2, C4, C6, C7, C8, C9 and C10": "1 H at 1.08 Å, 2 C at 1.42 to 1.44 Å (C–C–C 107 to 109°) and 1 Fe at 2.02 to 2.05 Å", "C3": "3 H at 1.09 Å and 1 C at 1.50 Å", "C5": "1 N at 1.16 Å and 1 C at 1.41 Å (N–C–C 178°)", "C11 and C12": "3 C at 1.41 to 1.46 Å and 1 Fe at 2.01 to 2.02 Å", "C13": "1 O at 1.23 Å and 2 C at 1.46 and 1.50 Å", "O": "1 C at 1.23 Å"}, "lowest_mixture_of_other_formulas": [{"formula": "C", "share_of_atoms": 0.406}, {"formula": "CH4", "space_group": "I-43m", "share_of_atoms": 0.375, "formation_energy_eV_per_atom": -0.258, "structure_is_from": "the Materials Project"}, {"formula": "NH3", "space_group": "P2_13", "share_of_atoms": 0.143, "formation_energy_eV_per_atom": -0.365, "structure_is_from": "the Materials Project"}, {"formula": "Fe3O4", "space_group": "Fd-3m", "share_of_atoms": 0.065, "formation_energy_eV_per_atom": -1.677, "structure_is_from": "the Materials Project"}, {"formula": "Fe8N", "space_group": "I4/mmm", "share_of_atoms": 0.01, "formation_energy_eV_per_atom": -0.074, "structure_is_from": "the Materials Project"}], "energy_above_that_mixture_meV_per_atom": 240}, "measured": ["Measured at 150 K: a = 5.761 Å, b = 6.843 Å, c = 14.194 Å, α = 99.26°, β = 99.67° and γ = 104.28° (Erben et al., Acta Crystallographica E, 2007; COD 2214603). The relaxed volume is 4.4% smaller. In the measured cell, the relaxed fractional coordinates put every atom but H within 0.19 Å of its measured place, and every H within 0.30 Å. A measured place of H is often rough, above all where it was found with X-rays, which hardly see H and put it too near the atom that it is bonded to."], "notes_on_the_results": {"notes": ["DFT reaches this structure both by itself and after a learned potential has taken the relaxation's first steps. No distortion of lower symmetry was looked for, except any that an order of spins or orbitals brings, so the crystal may be unstable against one.", "The strongest bonds, judged by their lengths, form separate FeC₁₃ONH₁₁ groups, and the shortest contact between those is H–H at 2.26 Å. Between atoms other than H it is C–O at 3.28 Å.", "No moments survive from a start with parallel spins.", "The band gap is indirect, from the zone-boundary point k = (0, 0.5, −0.5) to a point near k = (0.29, −0.41, 0.12). The least direct gap lies at the zone-boundary point k = (0, 0.5, −0.5). Here k is in the reciprocal axes of the conventional cell."]}, "run_times": {"relaxation_and_ground_state": ["The learned potential PET-OMat, first guess at the structure, which DFT may not use (54 atoms): 31 s on 4 vCPUs (AMD EPYC).", "r²SCAN+rVV10 single point, 2 runs (54 atoms, 24 k-points, spin-polarised): 10 to 12 s each on 16 vCPUs (AMD EPYC).", "r²SCAN+rVV10 relaxation, 5 runs (54 atoms): from 8 s (24 k-points, 2 steps) to 63 s (24 k-points, 14 steps) on 16 vCPUs, summing to 2.2 min.", "r²SCAN+rVV10 single point with band energies, 2 runs (54 atoms, 24 k-points): 13 s (bands at 88 k-points) and 15 s (bands at 84 k-points) on 16 vCPUs (AMD EPYC).", "Together these used 51 vCPU-minutes."]}}